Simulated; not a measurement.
{"formula": "Ba2UN3", "space_group": "Cmme", "property": "band gap", "method": {"name": "HSE06, without phonons or spin–orbit coupling", "program": "dft", "known_error": "We have no test on such magnets, and in our tests on four magnetic dioxides of actinides HSE06 missed the measured gap by 0.3 eV on average."}, "notes": ["Whether the gap is direct is judged in the zone of the magnetic cell, which is twice as large as the crystal's primitive cell and folds its bands.", "Spin–orbit coupling, which is left out, splits the 5f bands of uranium, and may change this gap markedly.", "HSE06 with spin–orbit coupling isn't set up here for magnets.", "The remaining notes are on the crystal's structure and ground state.", "A partly filled 5f shell has several states in r²SCAN, and a calculation can end in one that is up to 0.1 eV per atom above the lowest, with another gap and another ranking of the magnetic orders. In our tests against measurement, r²SCAN bound U₂N₃ too strongly, by 0.12 to 0.15 eV per atom, though it had UN's formation energy right.", "The ground state's moments on uranium are the spins alone, without the orbital moments that spin–orbit coupling brings. The real moments on uranium, and their order, may be quite different, or they may vanish.", "r²SCAN puts the filled 5f levels of uranium too high and the empty ones too low, so the real gap may be much wider than r²SCAN's.", "The ground state's two gaps alone don't show whether spin–orbit coupling has inverted the bands.", "r²SCAN can choose the wrong magnetic order, or give one to a crystal that really has none."], "structure": {"cell": {"a": 6.174, "b": 13.693, "c": 6.047}, "sites": [["Ba", "8m", 0, 0.0981, 0.2392], ["U", "4g", 0, 0.25, 0.7507], ["N", "4e", 0.25, 0.25, 0], ["N", "8m", 0, 0.1061, 0.7305]], "relaxed_in": "r²SCAN", "starting_structure": "a calculated one from the Alexandria database"}, "values": {"band_gap_eV": 0.61, "gap_type": "direct", "least_direct_gap_eV": 0.61, "band_gap_with_spin_orbit_eV": null, "sizes_of_the_largest_moments_within_atomic_spheres_μB": {"U": 0.28}}, "ground_state": {"method": "r²SCAN", "program": "dft", "energy_above_hull_meV_per_atom": 37, "band_gap_eV": 0.23, "band_gap_with_spin_orbit_eV": 0.12, "magnetic_order": "antiferromagnetic"}, "run_times": {"this_property": ["HSE06 single point with band energies, 2 runs (24 atoms, 18 k-points, spin-polarised): 8.0 min (bands at 9 k-points) and 9.4 min (bands at 4 k-points) on 16 vCPUs (AMD EPYC).", "PBEsol+U single point (24 atoms, 8 k-points, spin-polarised): 70 s on 4 vCPUs (Intel Xeon Platinum 8259CL).", "HSE06 single point, with its SCF unconverged (24 atoms, 18 k-points, spin-polarised): 1.8 min on 16 vCPUs (AMD EPYC).", "HSE06 single point (24 atoms, 18 k-points, spin-polarised): 12 min on 16 vCPUs (Intel Xeon).", "Together these used 8.3 vCPU-hours."]}}